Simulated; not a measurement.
{"material": "LaScO₃/KSbO₃ on DyScO₃(001)", "family": "junctions of perovskite oxides", "design": {"substrate": "DyScO3", "face": "001", "first": "LaScO3", "second": "KSbO3"}, "method": "PAW at 520 eV. Each layer is relaxed in r²SCAN as a strained bulk crystal. Its band edges are those of a dielectric-dependent hybrid, which is PBE0 with its share of exact exchange set once to the inverse of the layer's electronic permittivity in r²SCAN. r²SCAN adds the shifts from a finer k-mesh and from spin–orbit coupling. The potentials at the atoms of an r²SCAN superlattice line up the two layers, whose middles are held while the interfaces relax, and the barriers are the mean of its two interfaces'.", "check_against_measurements": {"summary": "The barrier for holes was compared with five measured junctions (Schafranek et al., 2011; Treske et al., 2015; Baniecki et al., 2017; Kim et al., 2019; Hoffmann et al., 2026), which are too few for a verdict. Two of the five are photoemission values that their authors think 0.3 and 0.4 eV too small, and two more junctions were left out since laboratories disagree. Its mean error was 0.58 eV in a value, more than the measured values' mean size of 0.34 eV, and 0.43 eV in a change between two junctions, which beats predicting no change (0.73 eV) only through one of the five. Two barriers calculated as 1.1 eV were measured as 0.16 and 0.30 eV, and one calculated as −0.54 eV as 0.15 eV. HSE06, which hadn't been chosen beforehand, did better on the same five, with 0.37 eV in a value and 0.16 eV in a change. The barrier for electrons did worse than predicting no change, with a mean error of 1.2 eV on six junctions, whose values were derived from valence offsets and gaps, or from tunnelling fits that their authors call underestimates (Kim et al., 2017 and 2019; Cho et al., 2021). Alloys and the gaps are unchecked.", "properties": {"barrier for holes": {"bar": "missed, with too few cases, an error in a change of 0.43 eV, against a bar of 0.35 and 0.73 for predicting no change, and an error in a value of 0.58 eV, against a bar of 0.17", "least_change_taken_as_resolved": "0.75 eV"}}, "failed": {"barrier for electrons": "an error in a change of 0.83 eV, against a bar of 0.13 and 0.27 for predicting no change"}}, "no_result": "A layer has next to no gap in r²SCAN, so it has no permittivity to set the hybrid by.", "run_times": ["r²SCAN relaxation of a strained layer in the DFT code, 4 runs (20 atoms): 48 to 106 s each on 16 vCPUs (AMD EPYC, Intel Xeon).", "r²SCAN bands and permittivity of a strained layer in the DFT code (20 atoms): 102 s on 16 vCPUs (Intel Xeon).", "r²SCAN bands and permittivity of a strained layer in the DFT code, with no result: 6 s on 16 vCPUs (AMD EPYC).", "r²SCAN relaxation of the superlattice (120 atoms): 412 s on 16 vCPUs (Intel Xeon)."]}